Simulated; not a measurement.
{"formula": "AlAsTe", "space_group": "Pca2_1", "property": "effective masses", "method": {"name": "r²SCAN without spin–orbit coupling or phonons, as the bare bands' conductivity masses, averaged over each edge's carriers at 300 K", "program": "The DFT code and BoltzTraP2 26.3.1", "known_error": "In our tests against HSE06 with spin–orbit coupling, r²SCAN's mean masses were 8% off for the electrons of 12 semiconductors and 13% off for the holes of nine, which were mostly too light."}, "notes": ["A carrier's mass is the harmonic mean over directions.", "The distance to the next band is the least at one k-point, among the states within 0.1 eV of the edge.", "Spin–orbit coupling on its heavy atoms can change the masses markedly.", "Coordinates of k are in the reciprocal axes of the conventional cell."], "caution": "The crystal's structure or ground state is in some doubt; see the notes after the results.", "values": {"electron_mass_mₑ": 0.28, "electron_masses_by_direction_mₑ": {"along c": 0.26, "along a": 0.27, "along b": 0.32}, "electron_density_of_states_mass_mₑ": 0.77, "effective_density_of_conduction_states_at_300_K_per_cm3": 1.7e+19, "conduction_bottom_at": "near k = (0.49, 0.49, 0.49)", "distance_to_the_next_conduction_band_eV": 0.0, "hole_mass_mₑ": 0.35, "hole_masses_by_direction_mₑ": {"along c": 0.28, "along a": 0.33, "along b": 0.53}, "hole_density_of_states_mass_mₑ": 0.97, "effective_density_of_valence_states_at_300_K_per_cm3": 2.4e+19, "valence_top_at": "zone-boundary point k = (0, 0.5, 0)", "distance_to_the_next_valence_band_eV": 0.0}, "structure": {"cell": {"a": 6.513, "b": 6.558, "c": 6.497}, "sites": [["Al", "4a", 0.0191, 0.2137, 0], ["As", "4a", 0.1166, 0.1305, 0.3746], ["Te", "4a", 0.1126, 0.64, 0.1042]], "relaxed_in": "r²SCAN", "starting_structure": "a calculated one from the Alexandria database"}, "ground_state": {"method": "r²SCAN", "program": "dft", "energy_above_hull_meV_per_atom": 97, "magnetic_order": "none"}, "notes_on_the_results": {"notes": ["The remaining notes are on the crystal's structure and ground state.", "Without spin–orbit coupling, a narrow gap in r²SCAN of a compound of Sb, Te, Hg or Tl can be too wide as well as too narrow."]}, "run_times": {"this_property": ["r²SCAN single point with band energies, 2 runs (12 atoms, 96 k-points): 12 s (bands at 1 k-point) and 22 s (bands at 45 k-points) on 4 vCPUs (AMD EPYC).", "r²SCAN single point with band energies, 5 runs (12 atoms, 96 k-points): from 13 s (bands at 220 k-points) to 22 s (bands at 320 k-points) on 16 vCPUs, summing to 90 s.", "BoltzTraP2, band interpolation and Boltzmann transport (12 atoms, 6 bands, 723 irreducible k-points): 19 s on 4 vCPUs (AMD EPYC).", "Together these used 28 vCPU-minutes."]}}